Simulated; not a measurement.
{"material": "amorphous SiO₂/largely crystalline HfO₂ with an oxide layer of 75% Sr and 25% Al", "family": "dipole layers between amorphous silica and largely crystalline hafnia", "design": {"dopant": "Al", "codopant": "Sr", "share": 75}, "added_cations_1e14_per_cm2": {"Al": 1.81, "Sr": 5.44}, "method": "Learned potentials made this structure. NEP89 quenched the two films, and PET-MAD relaxed them, and then, with every mass set to 25 u, melted the middle of the stack at 5000 K, held it at 3200 K for 4.5 ps, cooled it to 1400 K in 9 ps and then to 100 K, and relaxed it. r²SCAN at 500 eV (PAW, Γ point, dipole correction) then relaxed it for up to 12 steps, towards 0.12 eV/Å. Atoms tagged 0 stayed where the potentials put them, and those tagged 2 moved as one body. The undoped stacks' and crystalline oxides' values were calculated beforehand in the DFT code, with the same PAW files. A threshold shift is the vacuum step of a blank, which is the same stack with a layer of HfO₂, less this stack's.", "check_against_measurements": "This method missed its check: for six elements, differences between mean shifts were 0.32 V off, where 0.25 was allowed and predicting no change gives 0.44. That supports a large change's direction, and not its size. The other quantities are unchecked. Measured with Al alone, in other stacks: +40 mV for each 10¹⁴/cm² (Suarez-Segovia et al., IEEE Electron Device Letters), and +0.12 V for 0.56 nm of its oxide (Zheng et al., IEEE Transactions on Electron Devices, 2022). Measured with Sr alone, in other stacks: the most negative of five caps of unknown dose (Kirsch et al., Applied Physics Letters, 2008), whose shifts were 0.25 to 0.6 V in size (Sivasubramani et al., VLSI Symposium 2007).", "limits": "There is no silicon channel, gate metal or fixed charge, and the layer was put at the interface by hand. The potentials have no explicit long-range electrostatics. PET-MAD's energies favour large dipoles more than r²SCAN's do, so it probably exaggerates differences between layers. The slab's free faces can set its gap. The melt's height is fixed by an assumed volume for each oxide, which the added thickness mostly repeats.", "note": "This is one small glass. Its step scatters from glass to glass by 0.6 to 1.2 V, depending on the layer, so only the mean of many is a prediction. A state's shares are as the DFT code divides it among the atoms, and another division would give other shares.", "zero_of_the_shifts": "The blank only adds HfO₂ to HfO₂, which should shift nothing, yet its vacuum step lies 0.26 ± 0.05 V from that of the stack with no layer, for an unknown cause. So the zero of these shifts is unsure by about that much, and those from the blank were mostly more negative than the measured ones.", "threshold_shift_of_all_cells_V": {"mean": -0.864, "standard_error": 0.083, "cells": 128, "mean_from_the_stack_with_no_layer": -0.599}, "r2SCAN": {"vacuum_step_hafnia_less_silica_eV": -0.731, "slab_gap_eV": 4.27, "highest_filled_state_shares": {"O": 0.93, "Si": 0.03, "Hf": 0.01, "Sr": 0.02, "Al": 0.0}, "lowest_empty_state_shares": {"O": 0.41, "Si": 0.0, "Hf": 0.59, "Sr": 0.0, "Al": 0.0}, "threshold_shift_V": -0.565, "largest_force_left_eV_per_angstrom": 0.118, "dopants": {"Al": {"effective_coordination_number": 3.82, "oxygen_bond_angstrom": 1.744, "share_of_its_oxygens_on_Si": 0.33, "share_of_its_oxygens_on_Hf": 0.5}, "Sr": {"effective_coordination_number": 5.42, "oxygen_bond_angstrom": 2.548, "share_of_its_oxygens_on_Si": 0.5, "share_of_its_oxygens_on_Hf": 0.55}}, "Si_O_Si_bridges": 43, "oxygens_on_one_Si": 10, "O_O_bonds": 0}, "structure_from_the_learned_potentials": {"cell_angstrom": [10.5, 10.5, 29.0], "elements": "O O Si O O O O Si O O O Si O O O Si O Si Si O O O O O O O Si O Si Si O O O Si O O Si O Si O Si O O O O Si O O Si O Si O O O O Si O O Si O O Si Si O O Si Si O Si Si O O O O Hf O O O O O O O O O Hf Hf O Hf Hf O O Hf O Hf O O O Hf O Hf Hf O O O O O O Hf Hf O O O Hf Hf O O Hf O Hf O O Hf O O O Hf O O O O Hf Hf O Hf O O O Hf O O O O Hf Hf Sr O Al O Sr O Sr Sr O O Sr Sr O O O O Al", "tags": "10001001100001100100101100100110101011111001100111110011100001001111001122121112221222121112211211212121222122111212121122221221111222112111212111111111111111111", "positions_angstrom": [[7.483, 7.536, 10.652], [10.329, 9.98, 5.552], [3.38, 1.358, 6.255], [6.757, 5.049, 8.449], [2.378, 8.072, 11.936], [6.169, 8.656, 5.752], [4.841, 9.188, 7.934], [6.423, 8.598, 11.308], [10.346, 3.123, 13.557], [3.032, 5.545, 5.327], [8.821, 7.913, 5.628], [7.364, 7.682, 6.295], [7.902, 3.769, 6.48], [9.365, 6.658, 9.128], [4.494, 0.851, 10.034], [0.332, 0.782, 6.37], [10.494, 8.426, 7.66], [4.71, 1.998, 8.853], [10.331, 9.633, 8.75], [9.469, 2.91, 8.476], [4.01, 5.975, 12.711], [4.723, 3.605, 9.076], [5.835, 5.107, 11.002], [6.01, 1.146, 8.23], [10.488, 4.592, 6.772], [1.016, 7.548, 5.361], [10.243, 5.691, 10.065], [3.54, 8.05, 5.989], [9.413, 3.357, 6.916], [5.409, 5.04, 12.593], [4.915, 7.977, 11.296], [0.295, 0.471, 7.974], [0.796, 9.163, 10.037], [10.304, 8.426, 6.03], [6.482, 5.729, 13.596], [1.853, 0.997, 5.935], [0.85, 8.184, 11.364], [1.679, 4.21, 15.211], [8.855, 3.12, 10.003], [10.429, 0.631, 12.909], [10.424, 9.743, 13.732], [9.912, 2.078, 6.048], [6.963, 6.157, 5.992], [7.201, 3.051, 10.042], [0.88, 4.846, 9.272], [3.625, 4.202, 6.093], [1.872, 6.428, 7.492], [4.078, 8.347, 13.854], [8.284, 7.85, 9.274], [6.391, 9.711, 10.111], [6.13, 4.253, 9.699], [10.27, 8.626, 12.495], [3.558, 1.579, 7.862], [3.666, 2.724, 5.404], [9.407, 2.082, 11.1], [5.427, 10.301, 9.008], [6.776, 9.227, 12.707], [4.324, 0.111, 5.788], [2.386, 6.914, 6.009], [5.187, 4.408, 6.461], [7.48, 7.823, 7.895], [0.683, 2.926, 15.008], [4.714, 9.126, 6.333], [2.556, 3.998, 7.317], [0.469, 6.619, 11.132], [3.837, 7.564, 12.409], [9.524, 1.936, 12.745], [1.337, 9.386, 14.356], [6.7, 4.818, 6.838], [1.29, 4.928, 7.728], [9.228, 4.576, 10.638], [8.857, 9.397, 9.348], [6.394, 5.706, 23.609], [1.144, 8.46, 21.848], [0.769, 5.832, 16.096], [1.136, 5.732, 21.657], [8.214, 7.436, 17.989], [2.925, 9.757, 20.014], [9.952, 3.116, 16.125], [4.648, 8.462, 21.836], [4.646, 0.487, 21.651], [6.394, 0.456, 23.604], [0.823, 4.718, 17.855], [2.892, 5.708, 23.603], [9.897, 9.58, 22.146], [8.142, 1.743, 23.241], [2.852, 4.668, 20.052], [8.143, 6.992, 23.238], [1.269, 0.647, 19.544], [2.924, 1.616, 18.913], [2.358, 6.713, 15.297], [4.644, 1.745, 23.235], [4.643, 3.211, 21.846], [4.592, 0.685, 19.608], [6.421, 4.605, 19.987], [9.894, 8.145, 23.673], [8.11, 4.698, 17.938], [8.125, 0.716, 19.459], [6.392, 8.147, 23.66], [4.57, 5.882, 19.458], [4.644, 6.997, 23.23], [6.125, 1.894, 19.347], [6.392, 2.897, 23.67], [4.746, 4.653, 17.886], [1.14, 3.208, 21.845], [9.891, 5.703, 23.609], [8.15, 8.457, 21.848], [9.901, 8.548, 18.392], [9.889, 4.327, 22.138], [9.89, 2.895, 23.666], [2.781, 7.115, 19.557], [9.831, 4.542, 19.979], [8.108, 6.018, 19.547], [2.89, 4.328, 22.138], [8.211, 9.926, 17.952], [2.897, 8.146, 23.659], [2.97, 8.604, 18.19], [9.897, 0.454, 23.617], [9.726, 3.421, 18.164], [4.63, 7.402, 17.943], [2.891, 2.896, 23.665], [2.897, 9.579, 22.134], [8.149, 0.481, 21.66], [4.645, 5.732, 21.653], [6.366, 7.096, 19.682], [1.142, 1.743, 23.237], [2.898, 0.455, 23.602], [9.966, 7.106, 19.789], [0.989, 7.336, 17.652], [6.485, 9.866, 19.953], [6.419, 3.491, 18.076], [6.394, 4.328, 22.14], [8.14, 3.204, 21.846], [1.141, 6.994, 23.237], [8.117, 2.115, 17.955], [6.169, 3.11, 16.164], [8.141, 5.731, 21.656], [1.186, 5.843, 19.532], [10.174, 1.835, 19.342], [4.712, 9.991, 18.055], [1.139, 0.485, 21.656], [9.845, 9.854, 19.997], [6.4, 9.58, 22.135], [6.403, 8.517, 18.173], [7.653, 0.727, 15.771], [9.585, 6.069, 15.235], [4.998, 9.263, 15.203], [5.062, 3.569, 13.106], [5.83, 1.264, 12.623], [8.06, 1.927, 13.436], [7.974, 7.674, 14.283], [3.447, 1.231, 16.285], [6.366, 8.609, 16.058], [1.479, 1.596, 15.22], [4.18, 4.886, 15.375], [8.033, 4.134, 14.742], [5.261, 0.416, 14.822], [1.157, 9.844, 18.053], [9.229, 9.65, 14.783], [3.409, 9.168, 16.145], [2.536, 8.354, 14.872]]}, "structure_after_r2SCAN": {"cell_angstrom": [10.5, 10.5, 29.0], "elements": "O O Si O O O O Si O O O Si O O O Si O Si Si O O O O O O O Si O Si Si O O O Si O O Si O Si O Si O O O O Si O O Si O Si O O O O Si O O Si O O Si Si O O Si Si O Si Si O O O O Hf O O O O O O O O O Hf Hf O Hf Hf O O Hf O Hf O O O Hf O Hf Hf O O O O O O Hf Hf O O O Hf Hf O O Hf O Hf O O Hf O O O Hf O O O O Hf Hf O Hf O O O Hf O O O O Hf Hf Sr O Al O Sr O Sr Sr O O Sr Sr O O O O Al", "tags": "10001001100001100100101100100110101011111001100111110011100001001111001122121112221222121112211211212121222122111212121122221221111222112111212111111111111111111", "positions_angstrom": [[7.503, 7.537, 10.64], [10.329, 9.98, 5.552], [3.38, 1.358, 6.255], [6.757, 5.049, 8.449], [2.372, 8.072, 11.834], [6.169, 8.656, 5.752], [4.841, 9.188, 7.934], [6.422, 8.605, 11.246], [10.354, 3.123, 13.362], [3.032, 5.545, 5.327], [8.821, 7.913, 5.628], [7.364, 7.682, 6.295], [7.902, 3.769, 6.48], [9.366, 6.631, 9.098], [4.511, 0.84, 10.017], [0.332, 0.782, 6.37], [10.494, 8.426, 7.66], [4.713, 1.998, 8.846], [10.331, 9.633, 8.75], [9.469, 2.91, 8.476], [3.986, 5.984, 12.535], [4.723, 3.605, 9.076], [5.886, 5.168, 10.94], [6.009, 1.158, 8.201], [10.488, 4.592, 6.772], [1.016, 7.548, 5.361], [10.231, 5.667, 10.055], [3.54, 8.05, 5.989], [9.413, 3.357, 6.916], [5.388, 5.068, 12.498], [4.912, 7.999, 11.131], [0.295, 0.471, 7.974], [0.796, 9.159, 10.016], [10.304, 8.426, 6.03], [6.408, 5.761, 13.548], [1.853, 0.997, 5.935], [0.83, 8.17, 11.328], [1.704, 4.198, 15.01], [8.835, 3.108, 9.977], [10.388, 0.592, 12.81], [10.426, 9.734, 13.67], [9.912, 2.078, 6.048], [6.963, 6.157, 5.992], [7.182, 3.033, 10.028], [0.876, 4.83, 9.266], [3.625, 4.202, 6.093], [1.872, 6.428, 7.492], [4.108, 8.366, 13.669], [8.3, 7.836, 9.262], [6.448, 9.736, 10.064], [6.133, 4.248, 9.683], [10.245, 8.594, 12.456], [3.558, 1.579, 7.862], [3.666, 2.724, 5.404], [9.406, 2.024, 10.998], [5.448, 10.308, 8.989], [6.725, 9.222, 12.66], [4.324, 0.111, 5.788], [2.386, 6.914, 6.009], [5.187, 4.408, 6.461], [7.48, 7.823, 7.895], [0.686, 2.936, 14.813], [4.714, 9.126, 6.333], [2.556, 3.998, 7.317], [0.45, 6.603, 11.115], [3.844, 7.57, 12.251], [9.513, 1.909, 12.636], [1.371, 9.409, 14.224], [6.7, 4.818, 6.838], [1.29, 4.928, 7.728], [9.206, 4.558, 10.624], [8.861, 9.386, 9.338], [6.398, 5.758, 23.349], [1.148, 8.512, 21.589], [0.803, 5.847, 15.859], [1.14, 5.784, 21.397], [8.214, 7.48, 17.722], [2.928, 9.804, 19.757], [9.954, 3.14, 15.913], [4.652, 8.514, 21.577], [4.651, 0.539, 21.392], [6.398, 0.508, 23.345], [0.832, 4.75, 17.617], [2.896, 5.76, 23.343], [9.901, 9.632, 21.886], [8.146, 1.795, 22.982], [2.855, 4.716, 19.79], [8.147, 7.044, 22.979], [1.272, 0.683, 19.288], [2.915, 1.653, 18.654], [2.393, 6.706, 15.05], [4.648, 1.797, 22.976], [4.647, 3.263, 21.586], [4.585, 0.731, 19.356], [6.436, 4.655, 19.73], [9.898, 8.197, 23.414], [8.109, 4.749, 17.671], [8.135, 0.755, 19.22], [6.396, 8.199, 23.401], [4.574, 5.934, 19.218], [4.648, 7.049, 22.97], [6.108, 1.937, 19.098], [6.396, 2.949, 23.41], [4.75, 4.702, 17.66], [1.144, 3.26, 21.586], [9.895, 5.755, 23.349], [8.154, 8.509, 21.588], [9.908, 8.593, 18.118], [9.893, 4.379, 21.879], [9.895, 2.947, 23.406], [2.78, 7.166, 19.319], [9.826, 4.598, 19.725], [8.12, 6.07, 19.283], [2.894, 4.38, 21.879], [8.21, 9.976, 17.718], [2.901, 8.199, 23.4], [2.97, 8.639, 17.952], [9.901, 0.507, 23.358], [9.724, 3.471, 17.937], [4.639, 7.442, 17.716], [2.895, 2.948, 23.406], [2.901, 9.632, 21.875], [8.153, 0.533, 21.401], [4.649, 5.784, 21.393], [6.383, 7.148, 19.449], [1.146, 1.796, 22.978], [2.902, 0.507, 23.343], [9.978, 7.165, 19.515], [1.014, 7.374, 17.382], [6.484, 9.918, 19.706], [6.423, 3.535, 17.856], [6.398, 4.38, 21.88], [8.144, 3.256, 21.586], [1.145, 7.046, 22.978], [8.115, 2.171, 17.744], [6.158, 3.14, 15.945], [8.145, 5.783, 21.397], [1.199, 5.887, 19.283], [10.194, 1.882, 19.086], [4.729, 10.036, 17.809], [1.143, 0.537, 21.397], [9.856, 9.899, 19.729], [6.404, 9.632, 21.875], [6.401, 8.568, 17.958], [7.606, 0.741, 15.597], [9.619, 6.062, 15.004], [5.015, 9.298, 14.982], [5.04, 3.585, 12.955], [5.798, 1.3, 12.48], [8.048, 1.926, 13.316], [7.98, 7.68, 14.19], [3.416, 1.245, 16.073], [6.38, 8.68, 15.85], [1.441, 1.584, 15.021], [4.209, 4.884, 15.228], [8.03, 4.154, 14.583], [5.225, 0.462, 14.631], [1.169, 9.883, 17.793], [9.261, 9.628, 14.751], [3.439, 9.171, 15.932], [2.569, 8.352, 14.676]]}, "run_times": ["melt and quench of 2 cells with the learned potential PET-MAD, 64 runs (161 atoms): 2,512 to 5,317 s each on 4 vCPUs (AMD EPYC, Intel Xeon).", "r²SCAN relaxation, 128 runs (161 atoms): 124 to 1,238 s each on 16 vCPUs (AMD EPYC, Intel Xeon).", "HSE06 single point, 4 runs (161 atoms): 548 to 778 s each on 16 vCPUs (AMD EPYC, Intel Xeon)."]}